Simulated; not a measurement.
{"formula": "C10H8N6Se2Zn", "space_group": "Cmce", "property": "Bader charges", "method": {"name": "r²SCAN+rVV10, with Bader's analysis of the density", "program": "our DFT code", "known_error": "In our tests on over 100 crystals, our DFT code's and VASP's mean charges of an element differed by 0.01 e in the median, and by about 0.3 e at most, in perchlorates, where our DFT code's match a calculation with all the electrons."}, "notes": ["Sites are numbered by element in the order of the structure's list, and are given only where an element's atoms differ by 0.05 e or more.", "A Bader charge is not an oxidation state: in a salt it's usually smaller, and in an alloy it also counts how the atoms share the space.", "Our own script averages the atoms' charges, and gives any maximum of the density on a bond between two like atoms of a non-metal or metalloid to those atoms.", "The remaining notes are on the crystal's structure and ground state.", "The gap in r²SCAN+rVV10 is typically 20 to 30% too narrow, by our tests."], "structure": {"cell": {"a": 9.405, "b": 15.651, "c": 8.78}, "sites": [["Zn", "4a", 0, 0, 0], ["C", "8e", 0.25, 0.0254, 0.25], ["C", "8e", 0.25, 0.1962, 0.25], ["C", "8f", 0, 0.1194, 0.7293], ["C", "16g", 0.1728, 0.15, 0.1445], ["N", "8f", 0, 0.1021, 0.86], ["N", "16g", 0.1672, 0.0645, 0.1482], ["H", "8e", 0.25, 0.2654, 0.25], ["H", "8e", 0.25, 0.4563, 0.25], ["H", "16g", 0.1129, 0.1814, 0.0553], ["Se", "8f", 0, 0.1435, 0.5339]], "relaxed_in": "r²SCAN+rVV10", "starting_structure": "a measured one from the Crystallography Open Database"}, "values": {"mean_charges_e": {"Zn": 1.35, "C": 0.59, "N": -1.37, "H": 0.12, "Se": 0.02}, "charges_of_unlike_sites_e": {"C1": 1.18, "C2": 0.01, "C3": 0.69, "C4": 0.53, "N1": -1.45, "N2": -1.32}, "mean_basin_volumes_Å3": {"Zn": 9.5, "C": 9.9, "N": 15.4, "H": 5.8, "Se": 37.9}}, "ground_state": {"method": "r²SCAN+rVV10", "program": "our DFT code", "energy_above_hull_meV_per_atom": 270, "magnetic_order": "none"}, "notes_on_the_results": {"notes": ["The remaining notes are on the crystal's structure and ground state.", "Its volume ends 6% smaller and its cell's b ends 6% shorter than in the measured structure from which it began. The calculation leaves out thermal and zero-point expansion."]}, "run_times": {"this_property": ["Our DFT code, r²SCAN+rVV10 single point with Bader charges (54 atoms, 72 k-points): 28 s on 16 vCPUs (AMD EPYC)."]}}